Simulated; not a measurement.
{"formula": "YbAgGe", "space_group": "P-62m", "property": "relaxed structure and ground state", "method": {"name": "revPBE+D3", "program": "dft", "in_general": "The crystal is relaxed with density functional theory in a plane-wave PAW code, using revPBE+D3, with spin. That is revPBE, a GGA functional, with the D3(BJ) correction for dispersion forces. DFT starts from a learned potential's guess (PET-MAD or PET-OMat) where that lies near the starting structure, and from the starting structure too where the guess goes far. A few collinear magnetic orders are tried wherever a moment survives, and the relaxation keeps the starting symmetry unless such an order lowers it. All this is at 0 K, for perfectly ordered crystals, without zero-point energy, spin–orbit coupling or a Hubbard U."}, "notes": ["Yb's 4f electrons are in the valence. Functionals often place such levels poorly, and we haven't tested revPBE+D3 on them."], "values": {"volume_Å3_per_atom": 19.81, "density_g_per_cm3": 9.88, "formation_energy_eV_per_atom": -0.558, "band_gap_eV": 0.0, "magnetic_order": "none"}, "structure": {"cell": {"a": 7.004, "c": 4.195}, "sites": [["Yb", "3f", 0.4219, 0, 0], ["Ag", "3g", 0.7535, 0, 0.5], ["Ge", "1a", 0, 0, 0], ["Ge", "2d", "1/3", "2/3", 0.5]], "relaxed_in": "revPBE+D3", "starting_structure": "a measured one from the Crystallography Open Database", "before_relaxation": {"space_group": "P-62m", "cell": {"a": 7.052, "c": 4.139}, "sites": [["Yb", "3f", 0.4184, 0, 0], ["Ag", "3g", 0.7499, 0, 0.5], ["Ge", "1a", 0, 0, 0], ["Ge", "2d", "1/3", "2/3", 0.5]]}}, "measured": ["Measured at an unlisted temperature: a = 7.052 Å and c = 4.139 Å (Zeitschrift für Kristallographie 212, 58, 1997; COD 8103393). The relaxed volume is the same. In the measured cell, the relaxed fractional coordinates put every atom within 0.03 Å of its measured place."], "notes_on_the_results": {"notes": ["Relaxed YbAgGe: space group P-62m, 9 atoms in the primitive cell, 19.81 Å³ per atom, 9.88 g/cm³", "Neighbours: Yb has 5 Ge at 2.96 Å, 6 Ag (2 at 3.13 and 4 at 3.32 Å) and 4 Yb at 3.63 Å. Ag has 4 Ge (2 at 2.69 and 2 at 2.72 Å), 2 Ag at 2.99 Å and 6 Yb (2 at 3.13 and 4 at 3.32 Å). Ge1 has 6 Ag at 2.72 Å and 3 Yb at 2.96 Å. Ge2 has 3 Ag at 2.69 Å and 6 Yb at 2.96 Å.", "Formation energy: −0.558 eV per atom, from fcc Yb (space group Fm-3m), fcc Ag (space group Fm-3m) and Ge (space group Fd-3m).", "Magnetism: no moments. No lower state came from starting with parallel or opposed spins.", "Band gap (revPBE+D3): none, so it is a metal. The density of states at the Fermi level, averaged over about 0.1 eV, is 1.15 per eV per atom."]}, "run_times": {"this_calculation": ["revPBE+D3 single point, 11 runs: from 7 s (9 atoms, 250 k-points, light settings) to 82 s (9 atoms, 225 k-points, spin-polarised, light settings) on 4 vCPUs, summing to 5.9 min.", "revPBE+D3 single point, 3 runs (18 atoms, spin-polarised, light settings): from 48 s to 2.0 min (both of those: 180 k-points) on 16 vCPUs, summing to 4.6 min.", "revPBE+D3 relaxation (9 atoms, 225 k-points, 7 steps): 3.0 min on 4 vCPUs (Intel Xeon).", "revPBE+D3 single point with band energies (9 atoms, 360 k-points, bands at 134 k-points): 1.8 min on 4 vCPUs (Intel Xeon).", "s-dftd3, D3 dispersion energies at several volumes (9 atoms): 1 s on 4 vCPUs (Intel Xeon).", "Together these used 1.9 vCPU-hours."]}}